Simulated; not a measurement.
{"formula": "ScAg2", "space_group": "I4/mmm", "property": "relaxed structure and ground state", "method": {"name": "revPBE+D3", "program": "dft", "in_general": "The crystal is relaxed with density functional theory in a plane-wave PAW code, using revPBE+D3, with spin. That is revPBE, a GGA functional, with the D3(BJ) correction for dispersion forces. DFT starts from a learned potential's guess (PET-MAD or PET-OMat) where that lies near the starting structure, and from the starting structure too where the guess goes far. A few collinear magnetic orders are tried wherever a moment survives, and the relaxation keeps the starting symmetry unless such an order lowers it. All this is at 0 K, for perfectly ordered crystals, without zero-point energy, spin–orbit coupling or a Hubbard U."}, "structure": {"cell": {"a": 3.479, "c": 8.798}, "sites": [["Sc", "2a", 0, 0, 0], ["Ag", "4e", 0, 0, 0.3337]], "relaxed_in": "revPBE+D3", "starting_structure": "a calculated one from the Materials Project", "before_relaxation": {"space_group": "I4/mmm", "cell": {"a": 3.538, "c": 8.926}, "sites": [["Sc", "2a", 0, 0, 0], ["Ag", "4e", 0, 0, 0.3334]]}}, "values": {"volume_Å3_per_atom": 17.75, "density_g_per_cm3": 8.13, "formation_energy_eV_per_atom": -0.326, "band_gap_eV": 0.0, "magnetic_order": "none"}, "notes_on_the_results": {"notes": ["Relaxed ScAg₂: space group I4/mmm, 3 atoms in the primitive cell, 17.75 Å³ per atom, 8.13 g/cm³", "Neighbours: Sc has 10 Ag (8 at 2.86 and 2 at 2.94 Å) and 4 Sc at 3.48 Å. Ag has 5 Sc (4 at 2.86 and 1 at 2.94 Å) and 5 Ag (4 at 2.87 and 1 at 2.93 Å).", "Formation energy: −0.326 eV per atom, from hcp Sc (space group P6_3/mmc) and fcc Ag (space group Fm-3m).", "Magnetism: no moments. No lower state came from starting with parallel spins.", "Band gap (revPBE+D3): none, so it is a metal. The density of states at the Fermi level, averaged over about 0.1 eV, is 0.38 per eV per atom."]}, "run_times": {"this_calculation": ["revPBE+D3 single point, 4 runs (3 atoms): from 4 s (576 k-points, light settings) to 7 s (576 k-points, spin-polarised, light settings) on 4 vCPUs (Intel Xeon), summing to 23 s.", "revPBE+D3 relaxation, 2 runs (3 atoms, 6 steps): 10 s (864 k-points) and 17 s (4,000 k-points) on 4 vCPUs (Intel Xeon).", "revPBE+D3 single point with band energies (3 atoms, 864 k-points, bands at 348 k-points): 15 s on 4 vCPUs (Intel Xeon).", "s-dftd3, D3 dispersion energies at several volumes (3 atoms): 2 s on 4 vCPUs (AMD EPYC).", "Together these used 4.5 vCPU-minutes."]}}